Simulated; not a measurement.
{"formula": "Li3BiMnO6", "space_group": "C2", "property": "refractive index and optical absorption", "method": {"name": "r²SCAN+U by independent particles, moved to HSE06's gap, without excitons, local fields, phonons or spin–orbit coupling", "program": "dft", "known_error": "We have no test on magnets, and in our tests on 54 other crystals with direct gaps over 1.2 eV, it missed the refractive index measured below the gap by 3% on average."}, "notes": ["In a magnet one shift for all transitions is crude, and those within an ion's own shell, which colour many such crystals, are missing. If p, d or f levels of Bi form a band edge, spin–orbit coupling mixes them, which can brighten a weak or forbidden transition, though not one that parity forbids, and can shrink the spread between polarisations.", "The onsets share the error of HSE06's gap. In our tests on 44 magnetic insulators of 3d metals, HSE06 missed the measured gap, mostly an edge of absorption, by 0.7 eV on average, and was usually too wide.", "The remaining notes are on the crystal's structure and ground state.", "In our tests on oxides, the gap in r²SCAN with a U missed measured ones by 0.5 eV on average, and was about as often too wide as too narrow.", "r²SCAN+U can choose the wrong magnetic order, or give one to a crystal that really has none."], "values": {"refractive_index_at_long_wavelengths": 2.14, "electronic_permittivity": 4.57, "refractive_index_at_589_nm": 2.24, "refractive_index_at_589_nm_by_polarisation": {"nearly perpendicular to the ab plane": 2.07, "along b": 2.3, "at 7° from a": 2.32}, "birefringence_at_long_wavelengths": 0.214, "birefringence_at_589_nm": 0.252, "abbe_number": 15, "onset_of_direct_absorption_at_1_per_μm_eV": 3.73, "onset_above_band_gap_eV": 0.13, "onset_of_direct_absorption_at_10_per_μm_eV": 4.0, "direct_absorption_at_589_nm_per_μm": 0, "efficiency_of_an_ideal_solar_cell_0.5_μm_thick_by_direct_absorption_percent": 0.5}, "structure": {"cell": {"a": 5.262, "b": 9.041, "c": 5.292, "beta": 111.98}, "sites": [["Li", "2a", 0, 0, 0], ["Li", "2a", 0, 0.3857, 0], ["Li", "2b", 0, 0.8489, 0.5], ["Bi", "2b", 0, 0.1857, 0.5], ["Mn", "2b", 0, 0.5206, 0.5], ["O", "4c", 0.2142, 0.3699, 0.7325], ["O", "4c", 0.2308, 0.5158, 0.2909], ["O", "4c", 0.2469, 0.669, 0.7217]], "relaxed_in": "r²SCAN+U (U = 1.7 eV on Mn)", "starting_structure": "a calculated one from the Open Quantum Materials Database"}, "ground_state": {"method": "r²SCAN+U", "program": "dft", "energy_above_hull_meV_per_atom": 70, "magnetic_order": "antiferromagnetic"}, "notes_on_the_results": {"notes": ["Every transition is moved up by 1.01 eV, which makes the least direct gap 3.66 eV, as in HSE06. The band gap in HSE06 is 3.60 eV, and without phonons nothing is absorbed between the two.", "The transition across r²SCAN+U's least direct gap is weak: its Kane energy 2|p|²/m is 0.17 eV, as a mean over polarisations. The first transition at that point whose mean Kane energy is 1 eV or more lies 0.27 eV higher.", "Some polarisation reaches 1 per μm at 3.68 eV, and at 3.80 eV all of them do, a spread of 0.11 eV. The first polarisation lies at 31° from c and the last at 7° from b, 85° apart.", "Up to 11 eV, the mean ε₂, smoothed by 0.1 eV, has peaks of 6.5 at 4.8 eV and 2.9 at 10.3 eV."]}, "run_times": {"this_property": ["HSE06 single point with band energies (22 atoms, 32 k-points, bands at 6 k-points, spin-polarised): 99 s on 16 vCPUs (Intel Xeon).", "r²SCAN+U single point with independent-particle optics (22 atoms, 168 k-points, 141 bands, k·p interpolation between the k-points, spin-polarised): 2.4 min on 16 vCPUs (Intel Xeon).", "r²SCAN+U single point with independent-particle optics (22 atoms, 168 k-points, 1 k-point for the optics, 42 empty bands, spin-polarised): 2.1 min on 16 vCPUs (Intel Xeon).", "Together these used 99 vCPU-minutes."]}}